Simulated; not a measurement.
{"formula": "KCrGeS3", "space_group": "P2_1/m", "property": "magnetic ordering temperature, exchange couplings and magnons", "method": {"name": "r²SCAN fit to collinear orders' energies, with a classical Monte Carlo", "program": "The DFT code and UppASD 6.0.2", "known_error": "On insulators in our tests, it came within a quarter of the measured ordering temperature for 8 of 17, and was mostly too high."}, "notes": ["These values belong to the calculated collinear order, which may well not be the real one, and another order would have others.", "The couplings are from the energies of collinear orders, with the relaxed crystal held. 12 runs were made, in cells of up to 24 atoms. The k-meshes have 20 to 40 points.", "The Curie–Weiss temperature is much rougher than an ordering temperature, and can have the wrong sign where couplings compete.", "A coupling's neighbours are the number of such pairs that an atom of its first site has, on average.", "With the same couplings, quantum spins S would have mean-field and Curie–Weiss temperatures (S + 1)/S times as large as these classical ones.", "For Cr, Mn, Fe and Ni, r²SCAN's couplings are about 1.2 to 2.2 times too strong (judging by Alaei et al., arXiv:2504.15764). Classical spins order too low, which partly hides that in the temperature.", "The remaining notes are on the crystal's structure and ground state.", "r²SCAN can choose the wrong magnetic order, or give one to a crystal that really has none."], "caution": "Some of these results are doubtful; see the notes after them.", "structure": {"cell": {"a": 7.904, "b": 3.633, "c": 10.229, "beta": 111.22}, "sites": [["K", "2e", 0.2087, 0.25, 0.2475], ["Cr", "2e", 0.6234, 0.25, 0.1501], ["Ge", "2e", 0.144, 0.25, 0.5604], ["S", "2e", 0.1468, 0.25, 0.7869], ["S", "2e", 0.5952, 0.25, 0.9104], ["S", "2e", 0.6401, 0.25, 0.3962]], "relaxed_in": "r²SCAN", "starting_structure": "a calculated one from the Open Quantum Materials Database"}, "values": {"curie_temperature_K": 59, "mean_field_temperature_K": 179, "curie_weiss_temperature_K": 179, "model_keeps_the_order": true, "magnon_bandwidth_meV": 48, "mean_spins_with_what_they_induce_μB": {"Cr": 3.0}, "chief_couplings": [{"pair": "Cr–Cr", "distance_Å": 3.49, "neighbours": 2, "J_meV": 9.9}, {"pair": "Cr–Cr", "distance_Å": 3.63, "neighbours": 2, "J_meV": 11.7}, {"pair": "Cr–Cr", "distance_Å": 7.69, "neighbours": 2, "J_meV": 1.5}]}, "ground_state": {"method": "r²SCAN", "program": "dft", "energy_above_hull_meV_per_atom": 41, "magnetic_order": "ferromagnetic", "kind_of_order_is_decided_in_this_method": false}, "notes_on_the_results": {"notes": ["They are fitted to E = −Σ J e·e over pairs of unit vectors, so a positive J favours parallel spins. There are 4 couplings, out to 7.8 Å, which take in those of longer bonds. Of the couplings, 1 is too small to tell from none, and taken as none. The fit has no separate term for 2 bonds within that reach, the shortest at 6.21 Å, so their couplings are either missing or taken in by others. The model lacks a coupling between spins two steps apart along a row of neighbours, at 7.3 Å, which no order in a merely doubled cell can show. The fit misses the energies by 0.25 meV per spin, where those energies span 35 meV per spin.", "All of one atom's couplings add up to: Cr +46.3 meV.", "In the model this order is stable against every small turn, so no spiral, canting or other order lies lower. But the coupling that the model lacks, two steps along a row, can turn such an order into a spiral, and usually lowers the ordering temperature. So a spiral isn't ruled out for the crystal.", "In one direction its order has next to no stiffness, since its layers or chains are hardly coupled or since couplings cancel, and a lone layer or chain of such spins never quite orders. So the Monte Carlo's figure is only an estimate: the temperature at which the order spreads across the finite sample that was simulated, or across one of its layers. Whether and where the real crystal orders would depend on its anisotropy and on quantum fluctuations, which are left out.", "The magnons are from linear spin-wave theory without anisotropy, and some spins twist almost freely, at least in one direction, so no stiffness is given for the long waves.", "The remaining notes are on the crystal's structure and ground state.", "The magnetic order is undecided, since the lowest states are too close to rank with confidence.", "Without a U, the gap in r²SCAN of a compound with moments on an open d shell can be several times too narrow."]}, "run_times": {"this_property": ["r²SCAN single point, 2 runs (12 atoms, 40 k-points, spin-polarised): 27 to 36 s each on 4 vCPUs (Intel Xeon).", "r²SCAN single point, 10 runs (24 atoms, spin-polarised): from 9 s to 20 s (both of those: 24 k-points) on 16 vCPUs (Intel Xeon), summing to 2.2 min.", "UppASD, classical Heisenberg Monte Carlo temperature scan with the model's ground state and spin waves (2 spins and 6 couplings per cell, supercells of some thousands of spins): 25 s on 16 vCPUs (Intel Xeon).", "Together these used 47 vCPU-minutes."]}}